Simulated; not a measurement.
{"formula": "Sr2Ag4BiSb3", "space_group": "P-4m2", "property": "electric field gradients and quadrupole couplings", "method": {"name": "r²SCAN+rVV10", "program": "dft", "known_error": "In our tests on 74 crystals, 83 quadrupole couplings of various elements lay typically 10% from the measured ones, and within 25% four times in five, though small ones can be far off."}, "notes": ["The gradients are for atoms at rest. Vzz is the tensor's principal value of largest size. A coupling is the size of eQVzz/h, for the isotope's tabulated quadrupole moment Q (Stone, IAEA, INDC(NDS)-0833, 2021, and for Bi arXiv:2503.19488). A site's number counts its element's sites in the structure's order. The gradients are calculated with harder PAW data than usual, which can change the gradients at elements other than Bi by about a tenth.", "Spin–orbit coupling is left out, which can move the gradients at and beside Bi and Sb. In our tests it moved some heavy elements' by next to nothing, and Bi's in Bi₂Se₃ by over half."], "values": {"sites": {"Sr": {"Vzz_1e21_V_per_m2": 2.38, "asymmetry": 0.03, "isotope": "87Sr", "quadrupole_coupling_size_MHz": 17.5, "highest_NQR_line_MHz": 2.92}, "Ag1": {"Vzz_1e21_V_per_m2": -2.08, "asymmetry": 0.0}, "Ag2": {"Vzz_1e21_V_per_m2": -2.05, "asymmetry": 0.0}, "Ag3": {"Vzz_1e21_V_per_m2": -7.78, "asymmetry": 0.15}, "Bi": {"Vzz_1e21_V_per_m2": -59.6, "asymmetry": 0.0, "Vzz_axis": "along c", "isotope": "209Bi", "quadrupole_coupling_size_MHz": 608, "highest_NQR_line_MHz": 101}, "Sb1": {"Vzz_1e21_V_per_m2": -21.2, "asymmetry": 0.0, "isotope": "121Sb", "quadrupole_coupling_size_MHz": 278, "highest_NQR_line_MHz": 83.4}, "Sb2": {"Vzz_1e21_V_per_m2": 5.17, "asymmetry": 0.13, "isotope": "121Sb", "quadrupole_coupling_size_MHz": 67.9, "highest_NQR_line_MHz": 20.3}}}, "structure": {"cell": {"a": 4.669, "c": 12.035}, "sites": [["Sr", "2g", 0, 0.5, 0.2319], ["Ag", "1a", 0, 0, 0], ["Ag", "1b", 0.5, 0.5, 0], ["Ag", "2g", 0, 0.5, 0.6443], ["Bi", "1c", 0.5, 0.5, 0.5], ["Sb", "1d", 0, 0, 0.5], ["Sb", "2g", 0, 0.5, 0.8655]], "relaxed_in": "r²SCAN+rVV10", "starting_structure": "a calculated one from the Alexandria database"}, "ground_state": {"method": "r²SCAN+rVV10", "program": "dft", "energy_above_hull_meV_per_atom": 47, "magnetic_order": "none"}, "notes_on_the_results": {"notes": ["By Löwdin's projections, Bi's p orbital along the axis of Vzz holds 1.38 electrons, and the two across it 1.04 each on average. These counts move charge from anions to cations, so they compare only between sites with like neighbours, and to about 0.03 electron. In our tests such counts followed large changes of a gradient, but not always those of about 10%.", "At Sr, Ag1, Ag2, Ag3, Sb1 and Sb2, a coarser mesh of k-points may change the gradient by up to a quarter, or by 0.04 × 10²¹ V/m² where it is small."]}, "run_times": {"this_property": ["r²SCAN+rVV10 single point with electric field gradients, 2 runs (10 atoms, 800 eV cutoff): 64 s (726 k-points) and 87 s (1,568 k-points) on 16 vCPUs (AMD EPYC).", "r²SCAN+rVV10 single point (10 atoms, 324 k-points): 58 s on 4 vCPUs (AMD EPYC).", "Together these used 44 vCPU-minutes."]}}